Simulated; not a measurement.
{"material": "amorphous La₄₀Hf₃₃Al₂₇ oxide", "nominal_atomic_percent": {"Al": 10.13, "Hf": 12.38, "La": 15.01, "O": 62.48}, "how_its_cells_were_made": "The learned potential PET-MAD-S 1.6 cooled 6 melts of about 98 atoms (starting temperature 4200 to 4500 K) at 92 to 99 K/ps, with its pressure corrected to DFT's, to 45% of their starting temperature, and then to 300 K in a few ps. VASP, in r²SCAN+rVV10 without spin, then relaxed each glass's atoms and volume at 0 K. Springs kept the hot anions from pairing. So fast a quench leaves more disorder than a real glass has, and the composition may really crystallise or unmix.", "cell": "Number 5 of 6. One cell's values scatter about the glass's.", "atoms_in_the_cell": {"Al": 10, "Hf": 12, "La": 14, "O": 60}, "structure": {"method": "A learned potential's quench, last relaxed in r²SCAN+rVV10 by our DFT code.", "cubic_cell_side_angstrom": 11.017, "positions_angstrom": {"Al": [[10.17, 10.53, 1.65], [4.69, 5.51, 1.19], [0.29, 2.09, 3.85], [1.17, 8.18, 2.37], [7.23, 6.11, 7.54], [6.96, 3.32, 0.59], [2.38, 3.93, 2.21], [4.47, 6.03, 6.47], [6.51, 8.63, 3.08], [0.31, 10.23, 4.18]], "Hf": [[9.52, 1.14, 10.3], [1.81, 0.69, 1.19], [5.48, 3.94, 8.63], [1.28, 9.41, 9.97], [7.03, 5.42, 3.45], [7.6, 0.77, 7.47], [3.89, 6.8, 3.71], [6.03, 8.84, 6.04], [0.84, 6.34, 10.73], [4.6, 1.99, 2.01], [6.65, 10.47, 0.02], [1.92, 3.32, 9.95]], "La": [[7.67, 0.76, 3.35], [9.44, 4.27, 8.89], [8.97, 3.5, 5.5], [1.64, 4.03, 6.52], [0.24, 0.66, 7.36], [5.25, 2.74, 5.39], [9.06, 8.76, 8.53], [3.53, 10.66, 4.24], [9.2, 7.89, 4.73], [4.59, 8.08, 9.45], [10.16, 3.85, 1.48], [1.56, 8.1, 6.47], [7.65, 6.57, 0.15], [3.92, 0.76, 8.41]], "O": [[10.79, 1.09, 1.11], [6.37, 9.87, 1.92], [4.11, 4.31, 6.94], [8.59, 2.66, 0.19], [6.09, 10.3, 7.31], [8.7, 5.6, 4.49], [5.13, 6.32, 10.77], [0.73, 9.65, 1.32], [1.18, 0.58, 3.37], [4.36, 7.9, 6.81], [0.4, 8.48, 3.95], [9.06, 10.5, 6.93], [2.4, 7.8, 10.56], [8.76, 10.63, 0.7], [7.74, 0.3, 9.51], [2.2, 9.57, 8.24], [1.2, 10.29, 5.66], [5.53, 6.05, 8.02], [5.03, 8.55, 4.18], [5.36, 1.08, 3.66], [0.01, 2.66, 10.11], [6.89, 4.18, 10.03], [7.39, 4.4, 7.18], [5.51, 6.55, 2.4], [3.62, 3.12, 3.37], [5.28, 3.85, 1.23], [5.48, 5.9, 4.96], [10.55, 4.62, 6.89], [1.47, 4.53, 0.63], [2.87, 6.21, 5.42], [6.99, 8.63, 10.23], [6.91, 3.52, 3.93], [7.49, 1.55, 5.63], [2.68, 2.49, 1.01], [4.89, 10.36, 10.1], [10.44, 7.96, 6.74], [2.77, 8.3, 3.03], [10.63, 10.58, 9.44], [7.75, 4.68, 1.64], [3.81, 0.92, 6.06], [0.28, 2.23, 5.58], [3.23, 5.52, 2.23], [10.93, 7.91, 9.73], [9.77, 10.38, 3.37], [0.95, 3.55, 3.15], [9.23, 1.93, 8.18], [7.79, 7.43, 2.77], [7.3, 9.46, 4.52], [7.44, 7.59, 6.59], [9.95, 5.51, 10.84], [1.49, 5.05, 9.07], [0.48, 6.83, 1.61], [9.6, 2.29, 3.42], [3.56, 0.21, 1.98], [1.86, 2.29, 8.11], [8.29, 6.46, 8.86], [5.89, 2.12, 7.86], [3.97, 3.09, 9.6], [2.14, 0.25, 10.36], [6.39, 1.57, 1.04]]}}, "density": {"method": "The volume that VASP's r²SCAN+rVV10 gave after the learned potential's quench.", "known_error": "It was 4% from the measured density (root mean square) in 45 oxide glasses and dense films.", "g_per_cm3": 6.6}, "thermal_conductivity": {"method": "Calculated by the harmonic theory of Allen and Feldman, in r²SCAN+rVV10 without spin, by our plane-wave PAW DFT code. That relaxed the cell's atoms again at its volume, to 0.003 eV/Å, and found its force constants by perturbation theory, at 500 eV and Γ. They were interpolated to 4×4×4 wavevectors, with the long-ranged forces of the Born charges. A mode's diffusivity sums its couplings to the others by the heat flux, and we gave that sum's delta function a Gaussian's standard deviation of 1.1 meV, which is four spacings of the lower half of the modes. The modes have Bose–Einstein statistics, and the structure is frozen at every temperature. Anharmonicity, the long free paths of sound waves, any electrons' heat and a film's interfaces are left out.", "known_error": "It usually reads low, and it failed its check on films. For about 55 bulk oxide glasses at room temperature, it gave a median 0.8 of the measured value, and 0.65 to 1.1 for eight in ten. About a quarter of those were measured as diffusivities, which we multiplied by our own heat capacities. For 19 oxide and nitride films the median was 0.8 too, but that range was 0.5 to 1.6, and it predicted the changes between one laboratory's films no better than assuming none. In–Zn and In–Ga–Zn oxides read 0.45 to 0.75, and no oxide of Hf or Zr could be checked. Other temperatures are nearly unchecked, and the cold values can be much lower still, as Si₃N₄'s was at 100 K.", "at_300_k_w_per_m_k": 0.705, "along_x_y_and_z_at_300_k_w_per_m_k": [0.717, 0.715, 0.682], "by_temperature_w_per_m_k": {"100 K": 0.353, "150 K": 0.484, "200 K": 0.583, "250 K": 0.654, "300 K": 0.705, "400 K": 0.768, "500 K": 0.803, "600 K": 0.824}}, "dielectric_response": {"method": "Perturbation theory in r²SCAN+rVV10 by our DFT code, on a shifted 2×2×2 mesh, with the ions' part from the harmonic modes at Γ. One soft mode can dominate that part in a cell.", "known_error": "These weren't themselves checked against measurements. In 356 oxide cells both constants were a median 2% above those of a method in VASP, whose static constant erred by about 25% against measured oxides. That one was 1.6 to 1.8 times too high for five of nine films with much La or Zr, and only 0.4 to 0.6 of the four highest measured constants, those of Nb₂O₅, SrTa₂O₆, LaLuO₃ and a bismuth borate.", "electronic_dielectric_constant": 3.85, "static_dielectric_constant": 17.8, "mean_born_charges_e": {"Al": 2.79, "Hf": 4.68, "La": 4.07, "O": -2.35}}, "run_times": ["r²SCAN+rVV10 relaxation, perturbation theory with a field and Allen–Feldman sums in our DFT code (96 atoms): 633 s on 16 vCPUs (AMD EPYC)."]}